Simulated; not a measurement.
{"formula": "CsNpVCl6", "space_group": "P312", "property": "relaxed structure and formation energy", "method": {"name": "r²SCAN+U+rVV10 (U = 1 eV on V)", "program": "dft", "known_error": "On oxides and halides with a U in our tests, it missed measured formation enthalpies by 0.03 eV per atom and volumes by 2% on average."}, "notes": ["A learned potential took the relaxation's first steps, and DFT finished it. No distortion of lower symmetry was looked for, except any that an order of spins or orbitals brings, so the crystal may be unstable against one.", "The values with spin–orbit coupling rest on a further run, with no atom moved and the spins started along c. All the others leave it out. With Pa to Cm we haven't tested the coupling's effect on the formation energy against measurement, and it can differ much between functionals and between programs.", "The hull is built from a list of measured and predicted phases of these elements, in the same method. Most of those were relaxed by a learned potential and then loosely by DFT, which in a few left the potential's cell as it was.", "The energies of the metals with a U, and of O₂, F₂ and Cl₂, each have a shift that is fitted to measured formation enthalpies.", "The formation energy is relative to bcc Cs, α-Np, V's fitted energy and Cl₂'s fitted energy.", "Our list of phases has no other structure of this formula, so none was compared.", "A partly filled 5f shell has several states in r²SCAN, and a calculation can end in one that is up to 0.1 eV per atom above the lowest, with another gap and another ranking of the magnetic orders.", "The moments on neptunium are the spins alone, without the orbital moment, which opposes the spin and is usually as large or larger. The real moments on neptunium, and their order, may be quite different, or they may vanish.", "Neptunium has no stable isotope, so this crystal is radioactive.", "Its gap is called direct or indirect in the zone of the magnetic cell, which is twice as large as the crystal's primitive cell and folds its bands. r²SCAN puts the filled 5f levels of neptunium too high and the empty ones too low, so the real gap may be much wider than r²SCAN's, as it was by 1.5 to 2 eV in our tests of three dioxides.", "With spin–orbit coupling a gap in r²SCAN+U+rVV10 is usually too narrow, so it needn't be nearer the real one than the gap without.", "r²SCAN+U+rVV10 can choose the wrong magnetic order, or give one to a crystal that really has none."], "caution": "Some of these results are doubtful; see the notes after them.", "values": {"formation_energy_eV_per_atom": -2.088, "energy_above_hull_meV_per_atom": 100, "band_gap_eV": 1.9, "gap_is_direct": false, "least_direct_gap_eV": 1.92, "density_g_per_cm3": 3.43, "volume_Å3_per_atom": 34.03, "magnetic_order": "antiferromagnetic", "kind_of_order_is_decided_in_this_method": true, "net_moment_μB_per_formula_unit": 0.0, "formation_energy_with_spin_orbit_eV_per_atom": -2.061, "band_gap_with_spin_orbit_eV": 1.73, "dimensions_of_bonding": 3, "is_polar": false, "nearest_neighbours_Å": {"V–Cl": 2.51, "Np–Cl": 2.74, "Cs–Cl": 3.43}, "neighbours": {"Cs": "6 Cl at 3.43 Å [CsCl₆ octahedron, angles 76 to 107°]", "Np": "6 Cl at 2.74 Å [NpCl₆ octahedron, angles 80 to 95°]", "V": "6 Cl at 2.51 Å [VCl₆ octahedron, angles 88 to 94°]", "Cl": "1 V at 2.51 Å, 1 Np at 2.74 Å and 1 Cs at 3.43 Å"}, "shortest_distances_of_other_pairs_Å": {"Np–V": 3.9}, "lowest_mixture_of_other_formulas": [{"formula": "CsVCl3", "space_group": "P6_3/mmc", "share_of_atoms": 0.556, "formation_energy_eV_per_atom": -1.98, "structure_is_from": "the Materials Project"}, {"formula": "NpCl3", "space_group": "P6_3/m", "share_of_atoms": 0.444, "formation_energy_eV_per_atom": -2.449, "structure_is_from": "the Materials Project"}], "energy_above_that_mixture_meV_per_atom": 100}, "structure": {"cell": {"a": 6.748, "c": 7.767}, "sites": [["Cs", "1a", 0, 0, 0], ["Np", "1d", "1/3", "2/3", 0.5], ["V", "1f", "2/3", "1/3", 0.5], ["Cl", "6l", 0.3755, 0.0271, 0.3086]], "relaxed_in": "r²SCAN+U+rVV10 (U = 1 eV on V)", "before_relaxation": {"source": "a calculated one from the Alexandria database", "space_group": "P312", "cell": {"a": 6.737, "c": 7.979}, "sites": [["Cs", "1a", 0, 0, 0], ["Np", "1d", "1/3", "2/3", 0.5], ["V", "1f", "2/3", "1/3", 0.5], ["Cl", "6l", 0.3795, 0.0284, 0.3118]]}}, "notes_on_the_results": {"notes": ["Through its 6 Cl, Np shares edges with 3 V. Through its 6 Cl, V shares edges with 3 Np. That count leaves out Cs.", "In its magnetic order, a distortion strains the crystal by up to 1.6% and shifts atoms by up to 0.09 Å, which is averaged out in the structure that is given.", "Occupations of the d shells' natural orbitals, out of 1 for each spin, with U = 1 eV on V: V, majority 0.99, 0.98 × 2, 0.16, 0.15 and minority 0.13, 0.12, 0.03 × 3."]}, "run_times": {"relaxation_and_ground_state": ["The learned potential PET-OMat, first guess at the structure, which DFT may not use (9 atoms): 7 s on 4 vCPUs (AMD EPYC).", "r²SCAN+U+rVV10 single point, 5 runs (9 atoms, spin-polarised): from 51 s (81 k-points, light settings) to 97 s (48 k-points) on 4 vCPUs (Intel Xeon), summing to 6.2 min.", "r²SCAN+U+rVV10 single point, 19 runs (spin-polarised): from 12 s (9 atoms, 192 k-points, light settings) to 6.5 min (18 atoms, 72 k-points) on 16 vCPUs, summing to 30 min.", "r²SCAN+U+rVV10 relaxation, 4 runs (spin-polarised): from 77 s (9 atoms, 150 k-points, 2 steps) to 7.0 min (9 atoms, 32 k-points, 11 steps) on 16 vCPUs (Intel Xeon), summing to 17 min.", "r²SCAN+U+rVV10 single point with band energies, 3 runs (18 atoms, spin-polarised): from 1.7 min (12 k-points, bands at 10 k-points) to 3.6 min (72 k-points, bands at 35 k-points) on 16 vCPUs (Intel Xeon), summing to 8.6 min.", "r²SCAN+U+rVV10+SOC single point with band energies, 2 runs (18 atoms, 12 k-points): 14 min (bands at 10 k-points) and 48 min (with a search for the band edges over many further k-points) on 16 vCPUs (Intel Xeon).", "Together these used 32 vCPU-hours."]}}